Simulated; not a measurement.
{"formula": "La4RuPt", "space_group": "C2/c", "property": "orbital make-up of the electronic states", "method": {"name": "r²SCAN, with Löwdin's projections of the states", "program": "our DFT code", "known_error": "In our tests on 61 crystals, our DFT code and VASP agreed within 0.05 eV on a centre and 1 point on a share nine times in ten, but another choice of orbitals often changes a share by 10 to 60% of itself, and typically moves a centre by 0.1 eV, or by 0.3 for an early metal's d and 0.7 for a metal's p."}, "notes": ["Our DFT code projects the states on free atoms' orbitals, made orthogonal by Löwdin's method, and our own script averages over energy, so counts and shares are approximate.", "A shell's centre is the mean energy of the middle 80% of its filled states, over all its element's atoms, and its marks are the means around their 10% and 90% points. Its count includes its share of the bonds, so a formally empty shell has one too.", "Energies are from the Fermi level, and states are counted down to −12 eV, or −17 for La 5d. A shell may have gaps between its marks, so its centre is a mean and needn't be a level. Weight in a distant band can pull a mark far out, and the centre too.", "Densities of states are of both spins, and are converged to about 5%, except beside narrow peaks and in dips. Those at the Fermi level are averaged over about 0.1 eV, so beside a steep edge they take in its tail.", "The rest of the states lies in shells that aren't named, such as most elements' outer s, or in no orbital, as between the atoms. Most metals' empty p shells aren't projected on, so their neighbours' counts and shares take in part of that weight.", "The d shell of La is wide enough to take in part of the neighbours' states, so its weight in the filled states and at the Fermi level can be too high.", "The f shell of La is empty in the free atom, so its count is mixed in from other states, and its weight in the filled states and at the Fermi level depends much on the projection.", "These states are calculated without spin–orbit coupling, which would split Pt 5d."], "structure": {"cell": {"a": 15.73, "b": 7.173, "c": 7.201, "beta": 115.11}, "sites": [["La", "8f", 0.121, 0.0455, 0.0515], ["La", "8f", 0.1288, 0.4544, 0.6517], ["Ru", "4c", 0.25, 0.25, 0], ["Pt", "4e", 0, 0.2607, 0.25]], "relaxed_in": "r²SCAN", "starting_structure": "a calculated one from the Alexandria database"}, "values": {"filled_shells": {"La 5d": {"electrons_per_atom": 2.1, "centre_eV": -1.82, "lower_mark_eV": -3.8, "upper_mark_eV": -0.3}, "La 4f": {"electrons_per_atom": 0.2, "centre_eV": -1.95, "lower_mark_eV": -3.7, "upper_mark_eV": -0.3}, "Ru 4d": {"electrons_per_atom": 7.3, "centre_eV": -2.18, "lower_mark_eV": -2.9, "upper_mark_eV": -1.5}, "Pt 5d": {"electrons_per_atom": 8.9, "centre_eV": -3.62, "lower_mark_eV": -3.8, "upper_mark_eV": -3.1}}, "states_at_the_fermi_level_per_eV_per_atom": 0.75, "mean_states_per_eV_per_atom_in_ranges_from_the_fermi_level": {"−1.5 to 0 eV": 0.68, "−0.3 to 0 eV": 0.77, "0 to 0.3 eV": 1.03, "0 to 1.5 eV": 1.28}, "shares_at_the_fermi_level_percent": {"La 5d": 68, "La 4f": 7, "Ru 4d": 5, "Pt 5d": 2, "the rest": 18}, "states_at_the_fermi_level_per_eV_per_atom_of_its_element": {"La 5d": 0.76, "La 4f": 0.08, "Ru 4d": 0.23, "Pt 5d": 0.1}}, "ground_state": {"method": "r²SCAN", "program": "our DFT code", "energy_above_hull_meV_per_atom": 38, "magnetic_order": "none"}, "notes_on_the_results": {"notes": ["Within 1.5 eV of the Fermi level the density of states, per eV and atom and averaged over about 0.1 eV, is highest (1.92) at +1.40 eV. Within 1.5 eV of the Fermi level it is lowest (0.21) at −1.40 eV."]}, "run_times": {"this_property": ["Our DFT code, r²SCAN single point with density of states (12 atoms, 6×6×6 k-mesh, 10×10×10 k-mesh for the density of states): 55 s on 16 vCPUs (AMD EPYC)."]}}